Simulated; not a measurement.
{"formula": "MnTaO3F", "space_group": "P-1", "property": "electronic permittivity and Born charges", "method": {"name": "HSE06 perturbation theory, with the ions held, on the structure from r²SCAN+U (U = 1.7 eV on Mn), in its magnetic order", "program": "dft", "known_error": "In our tests of HSE06 on 15 magnetic insulators, beside four in which it gave no value or didn't finish, the electronic permittivity was typically 6% from the measured one, and no crystal's mean error was much over 10%, except in two compounds of Eu, whose values were 20 and 51% too high."}, "notes": ["The indices and the reflectance, at normal incidence, hold well below the gap and above the vibrations, and the polarisability is by Clausius and Mossotti's relation. A single permittivity is a mean over directions, and the single index and the reflectance follow from the mean electronic permittivity. The principal indices are listed lowest first, and the birefringence is their spread.", "Tensors have x along a and y in the plane of a and b, and a Born tensor is that of the atom at its site's listed position, with a row for each direction of the field. An element's sites are numbered in the structure's order.", "The structure's stability wasn't tested in HSE06.", "The values leave out spin–orbit coupling.", "The remaining notes are on the crystal's structure and ground state.", "In our tests on oxides of divalent Mn or Ni, the gap in r²SCAN with a U was mostly too narrow, by up to 1.8 eV.", "r²SCAN+U can choose the wrong magnetic order, or give one to a crystal that really has none."], "caution": "Some of these results are doubtful; see the notes after them.", "values": {"electronic_permittivity": 3.54, "refractive_index": 1.88, "principal_refractive_indices": [1.82, 1.888, 1.933], "birefringence": 0.113, "reflectance_below_the_gap": 0.094, "electronic_polarisability_Å3_per_formula_unit": 8.49, "electronic_permittivity_tensor": [[3.57, 0, 0], [0, 3.35, 0.12], [0, 0.12, 3.7]], "born_charges_e": [{"site": "Mn", "mean": 2.65, "tensor": [[2.52, 0, -0.01], [-0.01, 2.48, 0.18], [0, 0.27, 2.96]]}, {"site": "Ta", "mean": 5.52, "tensor": [[6.1, 0, 0], [0, 5.13, 0.2], [0, 0.21, 5.31]]}, {"site": "O1", "mean": -2.24, "tensor": [[-1.69, 0.01, 0.01], [0.01, -3.19, -0.77], [0.01, -0.79, -1.83]]}, {"site": "O2", "mean": -2.57, "tensor": [[-4.65, 0, 0], [0, -1.32, 0.46], [0, 0.41, -1.75]]}, {"site": "O3", "mean": -1.91, "tensor": [[-0.93, 0, 0], [0, -0.91, -0.06], [-0.01, 0.13, -3.9]]}, {"site": "F", "mean": -1.45, "tensor": [[-1.36, 0, 0], [-0.01, -2.19, -0.01], [0, -0.23, -0.79]]}]}, "structure": {"cell": {"a": 3.722, "b": 6.509, "c": 6.86, "alpha": 68.96, "beta": 89.99, "gamma": 90.02}, "sites": [["Mn", "2i", 0.2467, 0.3648, 0.2012], ["Ta", "2i", 0.2505, 0.1624, 0.7851], ["O", "2i", 0.2508, 0.4021, 0.8818], ["O", "2i", 0.2496, 0.9231, 0.1381], ["O", "2i", 0.2504, 0.2995, 0.509], ["F", "2i", 0.2506, 0.849, 0.7606]], "relaxed_in": "r²SCAN+U (U = 1.7 eV on Mn)", "starting_structure": "a calculated one from the Open Quantum Materials Database"}, "ground_state": {"method": "r²SCAN+U", "program": "dft", "energy_above_hull_meV_per_atom": 44, "magnetic_order": "antiferromagnetic"}, "notes_on_the_results": {"notes": ["Those differ slightly, which adds to the error of any difference between the runs, and can by itself fail a check.", "The field's k-mesh was a little too coarse. So HSE06's response is corrected by half of the change that PBEsol+U shows from that mesh to a converged one, since HSE06's electronic permittivity changed by about that share in our tests. Uncorrected, the mean electronic permittivity is 3.51.", "The remaining notes are on the crystal's structure and ground state.", "The crystal's structure is within 0.1 Å of space group P2_1/m."]}, "run_times": {"this_property": ["HSE06 single point (24 atoms, 8 k-points, spin-polarised): 15 s on 16 vCPUs (AMD EPYC).", "HSE06 DFPT permittivity and Born charges with their ground state (24 atoms, 8 k-points, spin-polarised): 29 min on 16 vCPUs (Intel Xeon).", "PBEsol+U single point, 2 runs (24 atoms, spin-polarised): 6 s (36 k-points) and 53 s (150 k-points) on 16 vCPUs.", "PBEsol+U single point with band energies, 3 runs (24 atoms, 150 k-points, spin-polarised): from 26 s (bands at 155 k-points) to 37 s (bands at 15 k-points) on 16 vCPUs, summing to 98 s.", "PBEsol+U DFPT permittivity and Born charges with their ground state (24 atoms, 8 k-points, spin-polarised): 50 s on 16 vCPUs (AMD EPYC).", "PBEsol+U DFPT permittivity and Born charges with their ground state (24 atoms, 36 k-points, further k-points of its own for the field's response, spin-polarised): 33 s on 16 vCPUs (AMD EPYC).", "Together these used 8.9 vCPU-hours."]}}